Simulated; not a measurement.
{"formula": "WC", "space_group": "P-6m2", "property": "core-level binding energy in X-ray photoemission", "of": {"line": "W 4f7/2"}, "method": {"name": "HSE06 without the valence electrons' spin–orbit coupling, with a core electron lifted to the Fermi level on one atom in a supercell of 54 atoms, and the valence electrons relaxed (ΔSCF)", "program": "dft", "known_error": "In our tests without moments, this calculation in HSE06 put 15 measured lines of elements past Ti too low by 0.4 to 2.8 eV, so only differences between one element's crystals should be set against measurements."}, "notes": ["The energies are the calculation's own, with no measured line to set their scale. In the supercell, the DFT code's search for a lower state of the electrons was off. Satellites, vibrations and surfaces are left out."], "structure": {"cell": {"a": 2.912, "c": 2.836}, "sites": [["W", "1a", 0, 0, 0], ["C", "1d", "1/3", "2/3", 0.5]], "relaxed_in": "r²SCAN", "starting_structure": "a measured one from the Crystallography Open Database"}, "values": {"binding_energy_from_the_fermi_level_eV": 31.32, "counted_from": "the Fermi level"}, "ground_state": {"method": "r²SCAN", "program": "dft", "energy_above_hull_meV_per_atom": 0, "magnetic_order": "none"}, "notes_on_the_results": {"notes": ["The same calculation in plain r²SCAN gives 31.93 eV. Part of that difference is the core's own, and alike in all of the element's crystals."]}, "run_times": {"this_property": ["HSE06 single point (2 atoms, 12×12×12 k-mesh): 27 s on 16 vCPUs (AMD EPYC).", "HSE06 ΔSCF core-level binding energy from a ground state and a spin-polarised core-hole run (54 atoms, 4×4×4 k-mesh): 16 min on 32 vCPUs (AMD EPYC).", "r²SCAN single point (2 atoms, 12×12×12 k-mesh): 3 s on 4 vCPUs (AMD EPYC).", "r²SCAN ΔSCF core-level binding energy from a ground state and a spin-polarised core-hole run (54 atoms, 4×4×4 k-mesh): 74 s on 16 vCPUs (AMD EPYC).", "Together these used 8.9 vCPU-hours."]}}